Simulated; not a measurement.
{"formula": "CeInCl4", "space_group": "C2/c", "property": "effective masses", "method": {"name": "r²SCAN+U without spin–orbit coupling or phonons, as the bare bands' conductivity masses, averaged over each edge's carriers at 300 K", "program": "The DFT code and BoltzTraP2 26.3.1"}, "notes": ["A carrier's mass is the harmonic mean over directions.", "The distance to the next band is the least at one k-point, among the states within 0.1 eV of the edge.", "Spin–orbit coupling on its heavy atoms can change the masses markedly.", "The moments are held in their order, which a real crystal may have lost at 300 K. Another order, even of nearly the same energy, can halve or double a heavy mass.", "Values are capped at 50 mₑ. A heavier mass is only rough, and the interpolation's noise can make it far too light.", "These masses can depend strongly on the U, and with the same U two codes differed by a quarter in one of our tests. Real carriers in such a crystal may hop as small polarons, which are left out.", "Coordinates of k are in the reciprocal axes of the conventional cell.", "The remaining notes are on the crystal's structure and ground state.", "In our tests on UO₂, CeO₂ and CeF₃, the gap in r²SCAN+U was about 1 to 3 eV too narrow (against the measured gaps in Chen and Kaltsoyannis, J. Phys. Chem. C 126, 11426, 2022; Lukens et al., Chemical Science, 2023; and Itoh et al., Journal of Luminescence, 2009).", "r²SCAN+U can choose the wrong magnetic order, or give one to a crystal that really has none."], "caution": "Some of these results are doubtful; see the notes after them.", "values": {"electron_mass_mₑ": "over 50", "electron_masses_by_direction_mₑ": {"at 18° from c": "over 50", "along b": "over 50", "at 18° from the normal to the bc plane": "over 50"}, "electron_density_of_states_mass_mₑ": 31, "effective_density_of_conduction_states_at_300_K_per_cm3": 4.3e+21, "conduction_bottom_at": "zone-boundary point k = (0.5, 0.5, 0)", "distance_to_the_next_conduction_band_of_its_spin_eV": 0.0, "hole_mass_mₑ": "over 50", "hole_masses_by_direction_mₑ": {"along b": "over 50", "at 2° from a": "over 50", "at 2° from the normal to the ab plane": "over 50"}, "hole_density_of_states_mass_mₑ": 34, "effective_density_of_valence_states_at_300_K_per_cm3": 4.9e+21, "valence_top_at": "Γ", "distance_to_the_next_valence_band_of_its_spin_eV": 0.39}, "structure": {"cell": {"a": 16.633, "b": 6.813, "c": 7.367, "beta": 107.57}, "sites": [["Ce", "4c", 0.25, 0.25, 0], ["In", "4e", 0, 0.2371, 0.25], ["Cl", "8f", 0.0963, 0.0892, 0.9689], ["Cl", "8f", 0.1882, 0.417, 0.6376]], "relaxed_in": "r²SCAN+U (U = 1 eV on Ce)", "starting_structure": "a calculated one from the Alexandria database"}, "ground_state": {"method": "r²SCAN+U", "program": "dft", "energy_above_hull_meV_per_atom": 50, "magnetic_order": "antiferromagnetic", "kind_of_order_is_decided_in_this_method": false}, "notes_on_the_results": {"notes": ["Electrons, whose edge lies at the zone-boundary point k = (0.5, 0.5, 0): 82 mₑ at 18° from c, 110 along b and 130 at 18° from the normal to the bc plane, with a harmonic mean of 100. Their density-of-states mass, with all bands and valleys, is 31.0 mₑ. At the edge's own wavevector, the next band of its spin lies 0.02 eV higher. Among the states within 0.1 eV of the edge, that vertical distance falls to zero.", "The valence band comes within 0.02 eV of its top at the zone-boundary point k = (0.5, 0.5, 0) too.", "Holes, whose edge lies at Γ: 58000 mₑ along b, 83000 at 2° from a and over 100000 at 2° from the normal to the ab plane, with a harmonic mean of 91000. Their band comes within 0.02 eV of that edge at the zone-boundary point k = (0.5, 0.5, 0), where the gap counts as direct. Their density-of-states mass, with all bands and valleys, is 33.5 mₑ. At the edge's own wavevector, the next band of its spin lies 0.39 eV lower. Among the states within 0.1 eV of the edge, that vertical distance is no smaller.", "HSE06 puts a band edge in another valley, so the masses may differ from these.", "The gap of these bands, 2.13 eV, is well under HSE06's, 4.07, so their edges may be other states than the real ones, or have other shapes.", "The conduction band may be cerium's 4f, which r²SCAN misplaces.", "A check of the slopes at some points suggests that the interpolation makes the electrons about 10% too heavy.", "The remaining notes are on the crystal's structure and ground state.", "The magnetic order is undecided, since the lowest states are too close to rank with confidence.", "The gap depends on the order: in r²SCAN+U and on the same k-points, another state, with a net moment of 1.0 μB per formula unit, has a gap that is 0.08 eV narrower."], "on_the_method": {"known_error": "We have no test on magnets or on bands as narrow as its electrons' and holes', whose masses depend strongly on the functional and the U, and whose real carriers often hop as small polarons."}}, "run_times": {"this_property": ["r²SCAN+U single point with band energies, 4 runs (12 atoms, 100 k-points, spin-polarised): from 2.4 min (bands at 68 k-points) to 3.2 min (bands at 119 k-points) on 16 vCPUs (Intel Xeon), summing to 11 min.", "BoltzTraP2, band interpolation and Boltzmann transport (12 atoms, 10 bands, 147 irreducible k-points): 5 s on 4 vCPUs (Intel Xeon).", "Together these used 3.0 vCPU-hours."]}}